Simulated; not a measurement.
{"formula": "Sc4MgAg5", "space_group": "P4/mmm", "property": "relaxed structure and formation energy", "method": {"name": "r²SCAN", "program": "dft", "known_error": "On alloys and other crystals with few anions or none in our tests, it missed measured formation enthalpies by 0.05 eV per atom and volumes by 1.5% on average. Its competing phases and elements may have used any of our builds. Put on one zero, their energies agreed within 0.13 meV per atom in nine of ten, but about one magnetic run in fifty ended in another state."}, "notes": ["A learned potential took the relaxation's first steps, and DFT finished it. No distortion of lower symmetry was looked for, except any that an order of spins or orbitals brings, so the crystal may be unstable against one.", "The hull is built from a list of measured and predicted phases of these elements, in the same method. Most of those were relaxed by a learned potential and then loosely by DFT, which in a few left the potential's cell as it was.", "In our tests the cohesive energies of 22 transition metals missed by 0.4 eV per atom on average, and a compound carries its elements' errors in proportion.", "The states at the Fermi level are averaged over about 0.1 eV.", "A label such as Sc1 counts that element's sites, in the structure's order.", "The formation energy is relative to hcp Sc (ferromagnetic in r²SCAN, unlike the real metal; the moments lower that metal by about 40 meV per Sc atom), hcp Mg and fcc Ag.", "Our list of phases has no other structure of this formula, so none was compared."], "values": {"formation_energy_eV_per_atom": -0.254, "energy_above_hull_meV_per_atom": 11, "cohesive_energy_eV_per_atom": 3.47, "band_gap_eV": 0.0, "states_at_fermi_level_per_eV_per_atom": 0.65, "unenhanced_sommerfeld_coefficient_mJ_per_K2_per_mol_of_atoms": 1.53, "density_g_per_cm3": 6.3, "volume_Å3_per_atom": 19.59, "magnetic_order": "none", "dimensions_of_bonding": 3, "is_polar": false, "nearest_neighbours_Å": {"Mg–Ag": 2.91, "Sc–Ag": 2.94}, "neighbours": {"Sc1": "8 Ag (4 at 2.94 and 4 at 2.95 Å), 1 Mg at 3.34 Å and 5 Sc (4 at 3.40 and 1 at 3.43 Å)", "Sc2": "8 Ag (4 at 2.95 and 4 at 2.96 Å) and 6 Sc (4 at 3.40, 1 at 3.43 and 1 at 3.44 Å)", "Mg": "8 Ag at 2.91 Å, 2 Sc at 3.34 Å and 4 Mg at 3.40 Å", "Ag1": "8 Sc at 2.95 Å and 6 Ag (4 at 3.40 and 2 at 3.44 Å)", "Ag2": "4 Mg at 2.91 Å, 4 Sc at 2.94 Å and 6 Ag (1 at 3.29 and 5 at 3.40 Å)", "Ag3": "8 Sc (4 at 2.95 and 4 at 2.96 Å) and 6 Ag (5 at 3.40 and 1 at 3.44 Å)"}, "lowest_mixture_of_other_formulas": [{"formula": "ScAg", "space_group": "Pm-3m", "share_of_atoms": 0.6, "formation_energy_eV_per_atom": -0.266, "structure_is_from": "the Materials Project"}, {"formula": "ScMgAg2", "space_group": "Fm-3m", "share_of_atoms": 0.4, "formation_energy_eV_per_atom": -0.263, "structure_is_from": "the Materials Project"}], "energy_above_that_mixture_meV_per_atom": 11}, "structure": {"cell": {"a": 3.397, "c": 16.974}, "sites": [["Sc", "2g", 0, 0, 0.1966], ["Sc", "2g", 0, 0, 0.3988], ["Mg", "1a", 0, 0, 0], ["Ag", "1d", 0.5, 0.5, 0.5], ["Ag", "2h", 0.5, 0.5, 0.0969], ["Ag", "2h", 0.5, 0.5, 0.2971]], "relaxed_in": "r²SCAN", "before_relaxation": {"source": "a calculated one from the Alexandria database", "space_group": "P4/mmm", "cell": {"a": 3.401, "c": 17.223}, "sites": [["Sc", "2g", 0, 0, 0.1961], ["Sc", "2g", 0, 0, 0.3987], ["Mg", "1a", 0, 0, 0], ["Ag", "1d", 0.5, 0.5, 0.5], ["Ag", "2h", 0.5, 0.5, 0.0965], ["Ag", "2h", 0.5, 0.5, 0.2971]]}}, "notes_on_the_results": {"notes": ["The relaxed crystal is itself among the listed phases, one from Alexandria.", "No lower state came from starting with parallel or opposed spins."]}, "run_times": {"relaxation_and_ground_state": ["The learned potential PET-MAD, first guess at the structure, which DFT may not use (10 atoms): 9 s on 4 vCPUs (Intel Xeon).", "r²SCAN single point, 9 runs (10 atoms): from 11 s (256 k-points, light settings) to 32 s (256 k-points, spin-polarised, light settings) on 4 vCPUs (AMD EPYC), summing to 3.0 min.", "r²SCAN single point, 2 runs (20 atoms, 128 k-points, spin-polarised, light settings): 13 to 19 s each on 16 vCPUs (AMD EPYC).", "r²SCAN relaxation (10 atoms, 256 k-points, 5 steps): 10 s on 16 vCPUs (AMD EPYC).", "r²SCAN single point with band energies (10 atoms, 256 k-points, bands at 126 k-points): 9 s on 16 vCPUs (AMD EPYC).", "Together these used 26 vCPU-minutes."]}}